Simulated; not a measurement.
{"material": "amorphous SiO₂/largely crystalline HfO₂ with an oxide layer of 75% Ba and 25% Ge", "family": "dipole layers between amorphous silica and largely crystalline hafnia", "design": {"dopant": "Ba", "codopant": "Ge", "share": 25}, "added_cations_1e14_per_cm2": {"Ba": 5.44, "Ge": 1.81}, "method": "Learned potentials made this structure. NEP89 quenched the two films, and PET-MAD relaxed them, and then, with every mass set to 25 u, melted the middle of the stack at 5000 K, held it at 3200 K for 4.5 ps, cooled it to 1400 K in 9 ps and then to 100 K, and relaxed it. r²SCAN at 500 eV (PAW, Γ point, dipole correction) then relaxed it for up to 12 steps, towards 0.12 eV/Å. Atoms tagged 0 stayed where the potentials put them, and those tagged 2 moved as one body. The undoped stacks' and crystalline oxides' values were calculated beforehand in the DFT code, with the same PAW files. A threshold shift is the vacuum step of a blank, which is the same stack with a layer of HfO₂, less this stack's.", "check_against_measurements": "This method missed its check: for six elements, differences between mean shifts were 0.32 V off, where 0.25 was allowed and predicting no change gives 0.44. That supports a large change's direction, and not its size. The other quantities are unchecked. No measured shift was compared for Ba. No measured shift was compared for Ge.", "limits": "There is no silicon channel, gate metal or fixed charge, and the layer was put at the interface by hand. The potentials have no explicit long-range electrostatics. PET-MAD's energies favour large dipoles more than r²SCAN's do, so it probably exaggerates differences between layers. The slab's free faces can set its gap. The melt's height is fixed by an assumed volume for each oxide, which the added thickness mostly repeats.", "note": "This is one small glass. Its step scatters from glass to glass by 0.6 to 1.2 V, depending on the layer, so only the mean of many is a prediction. A state's shares are as the DFT code divides it among the atoms, and another division would give other shares.", "zero_of_the_shifts": "The blank only adds HfO₂ to HfO₂, which should shift nothing, yet its vacuum step lies 0.26 ± 0.05 V from that of the stack with no layer, for an unknown cause. So the zero of these shifts is unsure by about that much, and those from the blank were mostly more negative than the measured ones.", "threshold_shift_of_all_cells_V": {"mean": -1.152, "standard_error": 0.093, "cells": 126, "mean_from_the_stack_with_no_layer": -0.889}, "r2SCAN": {"vacuum_step_hafnia_less_silica_eV": 1.183, "slab_gap_eV": 2.997, "highest_filled_state_shares": {"Si": 0.0, "O": 0.96, "Hf": 0.04, "Ba": 0.0, "Ge": 0.0}, "lowest_empty_state_shares": {"Si": 0.26, "O": 0.69, "Hf": 0.0, "Ba": 0.04, "Ge": 0.01}, "threshold_shift_V": -2.45, "largest_force_left_eV_per_angstrom": 0.089, "dopants": {"Ba": {"effective_coordination_number": 4.36, "oxygen_bond_angstrom": 2.639, "share_of_its_oxygens_on_Si": 0.68, "share_of_its_oxygens_on_Hf": 0.36}, "Ge": {"effective_coordination_number": 3.89, "oxygen_bond_angstrom": 1.755, "share_of_its_oxygens_on_Si": 0.5, "share_of_its_oxygens_on_Hf": 0.25}}, "Si_O_Si_bridges": 40, "oxygens_on_one_Si": 16, "O_O_bonds": 0}, "structure_from_the_learned_potentials": {"cell_angstrom": [10.5, 10.5, 30.0], "elements": "Si O Si O O O O O O Si O O Si O O O Si O O O Si O O O Si O O O O O Si O Si Si Si Si Si Si O O O O O Si Si O O O Si O O Si O Si Si O O Si O Si O O O O Si O O O O O Si O O O O Hf O O O O Hf O O Hf O Hf Hf O O O O O Hf O Hf O Hf O Hf Hf Hf O Hf O Hf O Hf O Hf O O Hf O O Hf O Hf O O O O O O Hf Hf Hf Hf O O O O Hf O O O O O O O O O Hf O O O Ba O O O Ba Ba Ba O O O O Ge Ba O O Ge Ba", "tags": "110101100111101110000000111110101111000111001001001010011001101110010001122221121222121211112112111212122211222112112211121112211222222211112212111111111111111111", "positions_angstrom": [[6.419, 6.274, 11.938], [6.448, 9.47, 15.24], [9.562, 9.841, 6.645], [1.796, 7.366, 12.607], [8.583, 8.67, 6.037], [6.78, 6.61, 10.365], [3.452, 3.198, 11.592], [3.155, 3.699, 8.2], [9.185, 4.072, 5.94], [2.336, 8.389, 13.75], [5.007, 8.451, 9.406], [1.637, 1.299, 11.841], [6.602, 8.161, 9.743], [2.905, 9.26, 7.933], [2.559, 7.79, 10.102], [5.512, 3.333, 9.864], [3.473, 8.924, 9.403], [1.441, 1.63, 7.636], [7.373, 2.01, 6.12], [2.531, 6.176, 7.65], [7.741, 3.559, 6.571], [5.068, 5.57, 7.93], [2.299, 7.861, 5.71], [6.284, 1.317, 8.391], [1.939, 2.424, 16.014], [1.279, 3.028, 9.937], [0.075, 6.842, 10.593], [2.441, 0.939, 15.548], [0.525, 2.02, 16.722], [8.574, 0.166, 7.662], [4.345, 7.172, 15.838], [7.752, 3.458, 8.227], [0.273, 3.816, 13.855], [6.848, 2.554, 9.322], [4.569, 4.166, 10.871], [2.203, 10.311, 11.563], [7.122, 0.737, 7.135], [2.515, 6.272, 6.032], [0.587, 4.054, 7.656], [3.291, 10.279, 10.353], [8.043, 4.991, 15.418], [3.693, 5.304, 10.093], [2.121, 0.061, 5.732], [1.067, 1.28, 6.067], [7.091, 8.066, 15.644], [4.037, 5.784, 5.556], [10.129, 0.573, 5.732], [0.899, 9.383, 11.232], [3.575, 5.255, 8.484], [0.416, 9.106, 7.157], [5.479, 4.882, 11.995], [7.108, 8.424, 6.736], [8.381, 7.629, 14.634], [5.492, 5.781, 6.37], [1.964, 9.177, 6.607], [7.195, 9.276, 10.7], [2.928, 9.71, 12.885], [1.657, 3.068, 8.372], [7.347, 8.009, 8.296], [1.876, 2.851, 11.449], [5.91, 6.911, 15.449], [6.373, 9.893, 6.577], [3.598, 7.784, 14.52], [0.85, 3.753, 12.299], [1.258, 7.717, 11.097], [0.985, 2.749, 5.358], [1.237, 5.369, 5.484], [7.899, 2.316, 10.47], [6.233, 7.219, 6.104], [6.572, 4.59, 6.043], [0.334, 4.105, 6.055], [4.128, 8.221, 17.05], [0.831, 6.871, 20.98], [2.282, 8.097, 22.822], [0.519, 3.164, 24.637], [4.031, 6.984, 23.108], [5.777, 5.577, 22.623], [7.829, 9.55, 20.219], [4.011, 6.771, 20.946], [7.535, 0.357, 24.574], [5.952, 0.35, 20.422], [4.027, 3.168, 24.635], [0.526, 0.355, 24.58], [4.025, 1.733, 23.11], [9.542, 0.204, 15.084], [0.531, 6.981, 23.115], [7.491, 7.878, 19.213], [7.523, 3.167, 24.633], [5.804, 3.685, 17.277], [2.29, 6.66, 18.778], [2.707, 9.18, 19.637], [1.122, 4.235, 19.463], [9.273, 4.316, 24.21], [6.951, 3.968, 19.742], [5.807, 5.3, 20.512], [2.269, 0.32, 22.625], [9.227, 0.422, 20.557], [9.417, 7.408, 19.042], [7.525, 2.825, 18.195], [2.273, 4.316, 24.21], [2.19, 0.441, 20.44], [5.775, 2.848, 22.815], [0.76, 8.149, 19.365], [4.024, 5.608, 24.576], [0.521, 1.73, 23.108], [4.037, 8.416, 24.637], [4.059, 7.793, 19.09], [0.461, 1.725, 20.891], [5.776, 4.318, 24.204], [7.531, 8.416, 24.635], [5.782, 8.1, 22.813], [0.708, 10.322, 16.067], [3.966, 4.39, 19.84], [9.274, 5.576, 22.629], [2.213, 5.473, 20.493], [7.403, 1.245, 13.443], [9.284, 9.569, 24.206], [9.284, 8.098, 22.821], [4.082, 1.122, 20.894], [9.104, 1.416, 18.841], [7.562, 7.984, 17.18], [0.536, 8.413, 24.642], [5.544, 9.11, 19.376], [4.191, 4.526, 17.824], [0.313, 2.572, 18.793], [7.526, 1.732, 23.104], [5.784, 9.566, 24.205], [7.186, 6.771, 20.852], [7.522, 2.105, 16.136], [5.778, 0.324, 22.623], [7.522, 5.609, 24.582], [7.531, 6.983, 23.109], [4.028, 0.357, 24.578], [2.272, 2.844, 22.825], [9.28, 0.323, 22.618], [2.267, 5.572, 22.627], [0.605, 9.079, 17.532], [0.361, 9.705, 20.499], [3.819, 5.693, 16.206], [5.491, 6.301, 18.712], [0.525, 5.605, 24.587], [2.282, 9.566, 24.21], [7.523, 1.487, 21.073], [9.273, 2.851, 22.816], [3.035, 3.16, 16.919], [9.259, 4.867, 10.256], [10.3, 5.386, 14.008], [9.573, 2.763, 13.976], [5.783, 7.457, 12.694], [5.659, 9.875, 12.85], [10.048, 5.891, 17.068], [9.002, 0.363, 11.56], [1.943, 1.342, 18.754], [7.856, 5.656, 12.55], [9.292, 3.79, 18.009], [6.216, 1.294, 18.733], [8.603, 5.959, 14.141], [4.906, 0.29, 16.867], [1.551, 3.479, 14.794], [1.209, 8.922, 14.727], [8.454, 1.536, 14.794], [5.923, 3.998, 14.755]]}, "structure_after_r2SCAN": {"cell_angstrom": [10.5, 10.5, 30.0], "elements": "Si O Si O O O O O O Si O O Si O O O Si O O O Si O O O Si O O O O O Si O Si Si Si Si Si Si O O O O O Si Si O O O Si O O Si O Si Si O O Si O Si O O O O Si O O O O O Si O O O O Hf O O O O Hf O O Hf O Hf Hf O O O O O Hf O Hf O Hf O Hf Hf Hf O Hf O Hf O Hf O Hf O O Hf O O Hf O Hf O O O O O O Hf Hf Hf Hf O O O O Hf O O O O O O O O O Hf O O O Ba O O O Ba Ba Ba O O O O Ge Ba O O Ge Ba", "tags": "110101100111101110000000111110101111000111001001001010011001101110010001122221121222121211112112111212122211222112112211121112211222222211112212111111111111111111", "positions_angstrom": [[6.356, 6.236, 11.933], [6.292, 9.379, 15.353], [9.562, 9.841, 6.645], [1.674, 7.322, 12.57], [8.583, 8.67, 6.037], [6.739, 6.584, 10.359], [3.404, 3.183, 11.578], [3.155, 3.699, 8.2], [9.185, 4.072, 5.94], [2.186, 8.311, 13.762], [4.987, 8.411, 9.358], [1.63, 1.255, 11.836], [6.574, 8.134, 9.749], [2.905, 9.26, 7.933], [2.536, 7.758, 10.084], [5.486, 3.301, 9.853], [3.46, 8.896, 9.411], [1.441, 1.63, 7.636], [7.373, 2.01, 6.12], [2.531, 6.176, 7.65], [7.741, 3.559, 6.571], [5.068, 5.57, 7.93], [2.299, 7.861, 5.71], [6.284, 1.317, 8.391], [1.781, 2.299, 16.049], [1.269, 3.013, 9.934], [0.041, 6.828, 10.48], [2.266, 0.818, 15.556], [0.366, 1.909, 16.76], [8.574, 0.166, 7.662], [4.168, 7.047, 15.88], [7.752, 3.458, 8.227], [0.146, 3.722, 13.873], [6.843, 2.548, 9.328], [4.542, 4.133, 10.868], [2.163, 10.254, 11.57], [7.122, 0.737, 7.135], [2.515, 6.272, 6.032], [0.587, 4.054, 7.656], [3.281, 10.23, 10.382], [7.919, 4.879, 15.428], [3.693, 5.293, 10.089], [2.121, 0.061, 5.732], [1.067, 1.28, 6.067], [6.923, 7.956, 15.717], [4.037, 5.784, 5.556], [10.129, 0.573, 5.732], [0.856, 9.361, 11.173], [3.575, 5.255, 8.484], [0.416, 9.106, 7.157], [5.466, 4.816, 11.99], [7.108, 8.424, 6.736], [8.208, 7.554, 14.68], [5.492, 5.781, 6.37], [1.964, 9.177, 6.607], [7.139, 9.25, 10.72], [2.825, 9.63, 12.91], [1.657, 3.068, 8.372], [7.347, 8.009, 8.296], [1.829, 2.814, 11.461], [5.733, 6.822, 15.447], [6.373, 9.893, 6.577], [3.408, 7.659, 14.56], [0.773, 3.673, 12.317], [1.203, 7.694, 11.048], [0.985, 2.749, 5.358], [1.237, 5.369, 5.484], [7.892, 2.301, 10.474], [6.233, 7.219, 6.104], [6.572, 4.59, 6.043], [0.334, 4.105, 6.055], [3.951, 8.079, 17.1], [0.662, 6.716, 21.018], [2.102, 7.92, 22.884], [0.339, 2.987, 24.699], [3.851, 6.806, 23.171], [5.597, 5.4, 22.685], [7.658, 9.396, 20.284], [3.827, 6.607, 20.993], [7.356, 0.18, 24.636], [5.785, 0.184, 20.492], [3.847, 2.991, 24.697], [0.346, 0.178, 24.642], [3.845, 1.555, 23.172], [9.365, 0.121, 15.112], [0.351, 6.804, 23.177], [7.335, 7.734, 19.284], [7.343, 2.989, 24.695], [5.623, 3.548, 17.361], [2.129, 6.504, 18.824], [2.546, 9.036, 19.69], [0.983, 4.095, 19.446], [9.094, 4.139, 24.272], [6.765, 3.804, 19.824], [5.62, 5.133, 20.592], [2.09, 0.143, 22.687], [9.05, 0.273, 20.623], [9.259, 7.282, 19.083], [7.344, 2.664, 18.291], [2.093, 4.138, 24.272], [2.019, 0.291, 20.497], [5.595, 2.671, 22.877], [0.603, 8.007, 19.424], [3.844, 5.43, 24.638], [0.341, 1.553, 23.17], [3.858, 8.238, 24.699], [3.888, 7.64, 19.154], [0.284, 1.579, 20.927], [5.596, 4.14, 24.266], [7.351, 8.239, 24.697], [5.602, 7.923, 22.876], [0.53, 10.206, 16.106], [3.785, 4.219, 19.91], [9.094, 5.399, 22.691], [2.039, 5.321, 20.556], [7.262, 1.176, 13.476], [9.104, 9.391, 24.268], [9.105, 7.921, 22.884], [3.909, 0.951, 20.946], [8.929, 1.243, 18.885], [7.393, 7.785, 17.236], [0.356, 8.236, 24.704], [5.376, 8.951, 19.422], [4.017, 4.407, 17.91], [0.147, 2.409, 18.86], [7.347, 1.555, 23.166], [5.604, 9.388, 24.267], [6.998, 6.606, 20.883], [7.365, 2.057, 16.161], [5.599, 0.146, 22.685], [7.342, 5.432, 24.644], [7.351, 6.806, 23.171], [3.848, 0.18, 24.64], [2.092, 2.667, 22.887], [9.1, 0.146, 22.681], [2.088, 5.395, 22.689], [0.472, 8.946, 17.549], [0.192, 9.559, 20.538], [3.679, 5.554, 16.239], [5.269, 6.104, 18.756], [0.345, 5.428, 24.649], [2.103, 9.389, 24.272], [7.346, 1.326, 21.125], [9.093, 2.673, 22.879], [2.899, 3.02, 16.933], [9.226, 4.819, 10.387], [10.171, 5.291, 14.005], [9.449, 2.657, 13.942], [5.619, 7.391, 12.64], [5.564, 9.785, 12.967], [9.904, 5.698, 17.185], [8.927, 0.325, 11.684], [1.78, 1.171, 18.786], [7.799, 5.683, 12.555], [9.104, 3.632, 18.1], [6.042, 1.118, 18.786], [8.483, 5.891, 14.194], [4.65, 0.174, 16.986], [1.401, 3.362, 14.827], [1.032, 8.859, 14.696], [8.303, 1.475, 14.84], [5.74, 3.917, 14.882]]}, "run_times": ["melt and quench of 2 cells with the learned potential PET-MAD, 64 runs (162 atoms): 2,371 to 5,927 s each on 4 vCPUs (AMD EPYC, Intel Xeon).", "r²SCAN relaxation, 126 runs (162 atoms): 121 to 983 s each on 16 vCPUs (AMD EPYC, Intel Xeon).", "HSE06 single point, 4 runs (162 atoms): 377 to 1,024 s each on 16 vCPUs (AMD EPYC, Intel Xeon).", "r²SCAN relaxation (162 atoms): 635 s on 16 vCPUs (AMD EPYC)."]}